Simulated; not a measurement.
{"formula": "Cs2YP2S7", "space_group": "C2", "property": "refractive index and optical absorption", "method": {"name": "r²SCAN+rVV10 by independent particles, moved to HSE06's gap, without excitons, local fields, phonons or spin–orbit coupling", "program": "dft", "known_error": "In our tests on 54 crystals with direct gaps over 1.2 eV, it missed the refractive index measured below the gap by 3% on average, while Abbe numbers were about a quarter too high, and absorption near the edge was often only half the measured."}, "notes": ["Local fields, which are strong in a molecule or a molecular ion, would lower the index most along its bonds, and can halve the birefringence.", "The onsets share the error of HSE06's gap. In our tests on 150 semiconductors to which it gave 1 to 4 eV, HSE06 missed the measured gap by 0.3 eV on average, and was up to about 1 eV too narrow in ionic ones.", "Coordinates of k are in the reciprocal axes of the conventional cell.", "The remaining notes are on the crystal's structure and ground state.", "The gap in r²SCAN+rVV10 is typically 20 to 30% too narrow, by our tests."], "structure": {"cell": {"a": 20.609, "b": 6.859, "c": 9.673, "beta": 110.07}, "sites": [["Cs", "4c", 0.0285, 0, 0.2645], ["Cs", "4c", 0.206, 0.4941, 0.3489], ["Y", "4c", 0.1554, 0.5184, 0.8428], ["P", "4c", 0.0508, 0.5004, 0.4836], ["P", "4c", 0.1644, 0.979, 0.0452], ["S", "4c", 0.0268, 0.498, 0.2657], ["S", "4c", 0.101, 0.7436, 0.5906], ["S", "4c", 0.1027, 0.2653, 0.5979], ["S", "4c", 0.1004, 0.7451, 0.0184], ["S", "4c", 0.1079, 0.2294, -0.0026], ["S", "4c", 0.2235, 0.9224, 0.917], ["S", "4c", 0.2325, 0.9921, 0.2573]], "relaxed_in": "r²SCAN+rVV10", "starting_structure": "a guess, made by putting other elements into another crystal's structure, and relaxing or resizing it with learned potentials"}, "values": {"refractive_index_at_long_wavelengths": 2.15, "electronic_permittivity": 4.63, "refractive_index_at_589_nm": 2.23, "refractive_index_at_589_nm_by_polarisation": {"at 25° from a": 2.16, "along b": 2.24, "at 45° from c": 2.29}, "birefringence_at_long_wavelengths": 0.11, "birefringence_at_589_nm": 0.13, "abbe_number": 19, "onset_of_direct_absorption_at_1_per_μm_eV": 3.61, "onset_above_band_gap_eV": 0.31, "onset_of_direct_absorption_at_10_per_μm_eV": 4.42, "direct_absorption_at_589_nm_per_μm": 0, "efficiency_of_an_ideal_solar_cell_0.5_μm_thick_by_direct_absorption_percent": 1.1}, "ground_state": {"method": "r²SCAN+rVV10", "program": "dft", "energy_above_hull_meV_per_atom": 0, "magnetic_order": "none"}, "notes_on_the_results": {"notes": ["Every transition is moved up by 0.73 eV, which makes the least direct gap 3.30 eV, as in HSE06. That is also its band gap.", "The transition across r²SCAN+rVV10's least direct gap, at a point near k = (0.43, 0, −0.49), is weak: its Kane energy 2|p|²/m is 0.05 eV, as a mean over polarisations. The first transition at that point whose mean Kane energy is 1 eV or more lies 1.68 eV higher.", "Direct absorption that is under 1 per μm, but can still matter in a thick piece, begins at the least direct gap of 3.30 eV.", "Some polarisation reaches 1 per μm at 3.47 eV, and at 3.89 eV all of them do, a spread of 0.42 eV. The first polarisation lies along b and the last at 25° from c, 90° apart.", "Up to 10 eV, the mean ε₂, smoothed by 0.1 eV, has peaks of 5.7 at 5.9 eV and 6.2 at 8.6 eV."]}, "run_times": {"this_property": ["HSE06 single point with band energies (24 atoms, 16 k-points, bands at 5 k-points): 40 s on 32 vCPUs (Intel Xeon).", "r²SCAN+rVV10 single point with independent-particle optics (24 atoms, 36 k-points, 206 bands, k·p interpolation between the k-points): 68 s on 16 vCPUs (Intel Xeon).", "r²SCAN+rVV10 single point with independent-particle optics (24 atoms, 36 k-points, 1 k-point for the optics, 60 empty bands): 50 s on 16 vCPUs (Intel Xeon).", "Together these used 53 vCPU-minutes."]}}